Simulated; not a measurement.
{"formula": "Rb2NaCeF6", "space_group": "I4/m", "property": "refractive index and optical absorption", "method": {"name": "r²SCAN+U by independent particles, moved to HSE06's gap, without excitons, local fields, phonons or spin–orbit coupling", "program": "dft", "known_error": "We have no test on magnets, and in our tests on 54 other crystals with direct gaps over 1.2 eV, it missed the refractive index measured below the gap by 3% on average."}, "notes": ["In a magnet one shift for all transitions is crude, and those within an ion's own shell, which colour many such crystals, are missing. r²SCAN+U misplaces the f levels of Ce, so the transitions from or to them are unreliable.", "Spin–orbit coupling, which is left out, splits a partly filled f shell, and may change the gap and this spectrum markedly.", "The onsets share the error of HSE06's gap. We have no test on such magnets, and in our tests on 44 magnetic insulators of 3d metals HSE06 missed the measured gap by 0.7 eV on average.", "Coordinates of k are in the reciprocal axes of the conventional cell.", "The remaining notes are on the crystal's structure and ground state.", "In our tests on UO₂, CeO₂ and CeF₃, the gap in r²SCAN+U was about 1 to 3 eV too narrow (against the measured gaps in Chen and Kaltsoyannis, J. Phys. Chem. C 126, 11426, 2022; Lukens et al., Chemical Science, 2023; and Itoh et al., Journal of Luminescence, 2009).", "r²SCAN+U can choose the wrong magnetic order, or give one to a crystal that really has none."], "caution": "The crystal's structure or ground state is in some doubt; see the notes after the results.", "values": {"refractive_index_at_long_wavelengths": 1.45, "electronic_permittivity": 2.09, "refractive_index_at_589_nm": 1.45, "refractive_index_at_589_nm_by_polarisation": {"across c": 1.45, "along c": 1.46}, "birefringence_at_long_wavelengths": 0.002, "birefringence_at_589_nm": 0.002, "abbe_number": 84, "onset_of_direct_absorption_at_1_per_μm_eV": 5.61, "onset_above_band_gap_eV": 1.54, "onset_of_direct_absorption_at_10_per_μm_eV": 5.67, "direct_absorption_at_589_nm_per_μm": 0, "efficiency_of_an_ideal_solar_cell_0.5_μm_thick_by_direct_absorption_percent": 0.0}, "structure": {"cell": {"a": 6.321, "c": 9.183}, "sites": [["Rb", "4d", 0, 0.5, 0.25], ["Na", "2a", 0, 0, 0], ["Ce", "2b", 0, 0, 0.5], ["F", "4e", 0, 0, 0.2503], ["F", "8h", 0.1957, 0.3039, 0]], "relaxed_in": "r²SCAN+U (U = 1 eV on Ce)", "starting_structure": "a guess, made by putting other elements into another crystal's structure, and relaxing or resizing it with learned potentials"}, "ground_state": {"method": "r²SCAN+U", "program": "dft", "energy_above_hull_meV_per_atom": 33, "magnetic_order": "ferromagnetic", "kind_of_order_is_decided_in_this_method": false}, "notes_on_the_results": {"notes": ["Every transition is moved up by 1.67 eV, which makes the least direct gap 4.07 eV, as in HSE06. That is also its band gap, to within 0.02 eV.", "The transition across r²SCAN+U's least direct gap, at the zone-boundary point k = (0.5, 0, 0.5), is forbidden or nearly so: its Kane energy 2|p|²/m is under 0.01 eV. No transition at that point up to 3.0 eV higher has a mean Kane energy of 1 eV.", "Direct absorption that is under 1 per μm, but can still matter in a thick piece, begins at the least direct gap of 4.07 eV.", "The polarisations' onsets lie close together: their spread, from where one reaches 1 per μm to where all do, is 0.05 eV.", "Up to 11 eV, the mean ε₂, smoothed by 0.1 eV, has a peak of 0.52 at 5.7 eV.", "The remaining notes are on the crystal's structure and ground state.", "The magnetic order is undecided, since the lowest states are too close to rank with confidence."]}, "run_times": {"this_property": ["HSE06 single point (10 atoms, 4×4×4 k-mesh, spin-polarised): 48 s on 16 vCPUs (Intel Xeon).", "r²SCAN+U single point with independent-particle optics, 2 runs (10 atoms, 6×6×6 k-mesh, spin-polarised): 2.2 min (1 k-point for the optics, 29 empty bands) and 7.3 min (49 empty bands, k·p interpolation between the k-points) on 4 vCPUs (Intel Xeon).", "Together these used 51 vCPU-minutes."]}}